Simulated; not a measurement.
{"formula": "MgTiB4", "space_group": "P6/mmm", "property": "orbital make-up of the electronic states", "method": {"name": "r²SCAN, with Löwdin's projections of the states", "program": "our DFT code", "known_error": "In our tests on 61 crystals, our DFT code and VASP agreed within 0.05 eV on a centre and 1 point on a share nine times in ten, but another choice of orbitals often changes a share by 10 to 60% of itself, and typically moves a centre by 0.1 eV, or by 0.3 for an early metal's d and 0.7 for a metal's p."}, "notes": ["Our DFT code projects the states on free atoms' orbitals, made orthogonal by Löwdin's method, and our own script averages over energy, so counts and shares are approximate.", "A shell's centre is the mean energy of the middle 80% of its filled states, over all its element's atoms, and its marks are the means around their 10% and 90% points. Its count includes its share of the bonds, so a formally empty shell has one too.", "Energies are from the Fermi level, and states are counted down to −17 eV. A shell may have gaps between its marks, so its centre is a mean and needn't be a level. Weight in a distant band can pull a mark far out, and the centre too.", "Densities of states are of both spins, and are converged to about 5%, except beside narrow peaks and in dips. Those at the Fermi level are averaged over about 0.1 eV, so beside a steep edge they take in its tail.", "The rest of the states lies in shells that aren't named, such as most elements' outer s, or in no orbital, as between the atoms. Most metals' empty p shells aren't projected on, so their neighbours' counts and shares take in part of that weight."], "structure": {"cell": {"a": 3.038, "c": 6.807}, "sites": [["Mg", "1a", 0, 0, 0], ["Ti", "1b", 0, 0, 0.5], ["B", "4h", "1/3", "2/3", 0.2656]], "relaxed_in": "r²SCAN", "starting_structure": "a calculated one from the Open Quantum Materials Database"}, "values": {"filled_shells": {"Ti 3d": {"electrons_per_atom": 2.8, "centre_eV": -3.14, "lower_mark_eV": -8.0, "upper_mark_eV": -0.6}, "B 2p": {"electrons_per_atom": 2.8, "centre_eV": -4.61, "lower_mark_eV": -9.5, "upper_mark_eV": -1.7}}, "states_at_the_fermi_level_per_eV_per_atom": 0.13, "mean_states_per_eV_per_atom_in_ranges_from_the_fermi_level": {"−1.5 to 0 eV": 0.17, "−0.3 to 0 eV": 0.14, "0 to 0.3 eV": 0.14, "0 to 1.5 eV": 0.22}, "shares_at_the_fermi_level_percent": {"Ti 3d": 53, "B 2p": 38, "the rest": 9}, "states_at_the_fermi_level_per_eV_per_atom_of_its_element": {"Ti 3d": 0.41, "B 2p": 0.073}}, "ground_state": {"method": "r²SCAN", "program": "our DFT code", "energy_above_hull_meV_per_atom": 24, "magnetic_order": "none"}, "notes_on_the_results": {"notes": ["Within 1.5 eV of the Fermi level the density of states, per eV and atom and averaged over about 0.1 eV, is highest (0.36) at +0.80 eV. It stays above half of that from +0.33 to +1.13 eV. Within 1.5 eV of the Fermi level it is lowest (0.13) at −0.05 eV."]}, "run_times": {"this_property": ["Our DFT code, r²SCAN single point with density of states (6 atoms, 845 k-points, 6,250-point k-mesh for the density of states): 13 s on 4 vCPUs (AMD EPYC)."]}}